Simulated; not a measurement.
{"formula": "Y2Ni3PtAs4", "space_group": "P-4m2", "property": "electric field gradients and quadrupole couplings", "method": {"name": "r²SCAN", "program": "our DFT code", "known_error": "In our tests on 74 crystals, 83 quadrupole couplings of various elements lay typically 10% from the measured ones, and within 25% four times in five, though small ones can be far off."}, "notes": ["The gradients are for atoms at rest. Vzz is the tensor's principal value of largest size. A coupling is the size of eQVzz/h, for the isotope's tabulated quadrupole moment Q (Stone, IAEA, INDC(NDS)-0833, 2021). A site's number counts its element's sites in the structure's order.", "Spin–orbit coupling is left out, which can move the gradients at and beside Pt. In our tests it moved some heavy elements' by next to nothing, and Bi's in Bi₂Se₃ by over half."], "caution": "Some of these results are doubtful; see the notes after them.", "structure": {"cell": {"a": 4.209, "c": 9.374}, "sites": [["Y", "2g", 0, 0.5, 0.2539], ["Ni", "1a", 0, 0, 0], ["Ni", "2g", 0, 0.5, 0.6138], ["Pt", "1b", 0.5, 0.5, 0], ["As", "1c", 0.5, 0.5, 0.5], ["As", "1d", 0, 0, 0.5], ["As", "2g", 0, 0.5, 0.8589]], "relaxed_in": "r²SCAN", "starting_structure": "a calculated one from the Alexandria database"}, "values": {"sites": {"Y": {"Vzz_1e21_V_per_m2": -1.3, "asymmetry": 0.44}, "Ni1": {"Vzz_1e21_V_per_m2": 1.08, "asymmetry": 0.0, "isotope": "61Ni", "quadrupole_coupling_size_MHz": 4.23, "highest_NQR_line_MHz": 2.12}, "Ni2": {"Vzz_1e21_V_per_m2": 0.37, "asymmetry": 0.16, "isotope": "61Ni", "quadrupole_coupling_size_MHz": 1.44, "highest_NQR_line_MHz": 0.724}, "Pt": {"Vzz_1e21_V_per_m2": null}, "As1": {"Vzz_1e21_V_per_m2": -9.26, "asymmetry": 0.0, "Vzz_axis": "along c", "isotope": "75As", "quadrupole_coupling_size_MHz": 69.7, "highest_NQR_line_MHz": 34.8}, "As2": {"Vzz_1e21_V_per_m2": -9.86, "asymmetry": 0.0, "Vzz_axis": "along c", "isotope": "75As", "quadrupole_coupling_size_MHz": 74.2, "highest_NQR_line_MHz": 37.1}, "As3": {"Vzz_1e21_V_per_m2": 3.73, "asymmetry": 0.25, "Vzz_axis": "at right angles to c", "isotope": "75As", "quadrupole_coupling_size_MHz": 28.0, "highest_NQR_line_MHz": 14.2}}}, "ground_state": {"method": "r²SCAN", "program": "our DFT code", "energy_above_hull_meV_per_atom": 92, "magnetic_order": "none"}, "notes_on_the_results": {"notes": ["In 10²¹ V/m², Vzz comes out as −1.38 (asymmetry 0.00) at Pt. That isn't given as a value, since it's what is left of large parts that cancel, on which our codes have disagreed.", "By Löwdin's projections, As1's p orbital along the axis of Vzz holds 1.37 electrons, and the two across it 1.17 each on average; As2's p orbital along the axis of Vzz holds 1.36 electrons, and the two across it 1.17 each on average; As3's p orbital along the axis of Vzz holds 1.26 electrons, and the two across it 1.30 each on average. These counts move charge from anions to cations, so they compare only between sites with like neighbours, and to about 0.03 electron. In our tests an imbalance of under 0.2 electron followed the gradient poorly.", "The gradient at Ni1 and Ni2 is less sure than the known error says. In our repeats of gradients over 0.3 × 10²¹ V/m² that passed our other checks, our DFT code's and VASP's sizes differed by over a quarter at 17 of 48 sites of Ni and 12 of 44 of Ir, against 4% of all others.", "At Y, Ni1 and Ni2, a coarser mesh of k-points may change the gradient by up to a quarter, or by 0.04 × 10²¹ V/m² where it is small."]}, "run_times": {"this_property": ["Our DFT code, r²SCAN single point with electric field gradients (10 atoms, 2,352 k-points): 48 s on 16 vCPUs (Intel Xeon).", "Our DFT code, r²SCAN single point with electric field gradients (10 atoms, 1,152 k-points): 91 s on 4 vCPUs (Intel Xeon).", "Our DFT code, r²SCAN single point (10 atoms, 576 k-points): 70 s on 4 vCPUs (Intel Xeon).", "Together these used 24 vCPU-minutes."]}}